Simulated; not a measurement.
{"formula": "LaZrAu2Ga2", "space_group": "P-6m2", "property": "Bader charges", "method": {"name": "r²SCAN, with Bader's analysis of the density", "program": "our DFT code", "known_error": "In our tests on over 100 crystals, our DFT code's and VASP's mean charges of an element differed by 0.01 e in the median, and by about 0.3 e at most, in perchlorates, where our DFT code's match a calculation with all the electrons."}, "notes": ["A Bader charge is not an oxidation state: in a salt it's usually smaller, and in an alloy it also counts how the atoms share the space.", "Our own script averages the atoms' charges, and gives any maximum of the density on a bond between two like atoms of a non-metal or metalloid to those atoms.", "Electrons between the atoms, as in an electride, count as an atom's unless the density has a maximum there.", "The values leave out spin–orbit coupling."], "caution": "The crystal's structure or ground state is in some doubt; see the notes after the results.", "structure": {"cell": {"a": 4.474, "c": 7.298}, "sites": [["La", "1a", 0, 0, 0], ["Zr", "1b", 0, 0, 0.5], ["Au", "2h", "1/3", "2/3", 0.2898], ["Ga", "2i", "2/3", "1/3", 0.3023]], "relaxed_in": "r²SCAN", "starting_structure": "a calculated one from the Open Quantum Materials Database"}, "values": {"mean_charges_e": {"La": 1.6, "Zr": 1.59, "Au": -1.38, "Ga": -0.21}, "mean_basin_volumes_Å3": {"La": 23.2, "Zr": 14.7, "Au": 25.9, "Ga": 18.4}}, "ground_state": {"method": "r²SCAN", "program": "our DFT code", "energy_above_hull_meV_per_atom": 8, "magnetic_order": "ferromagnetic"}, "notes_on_the_results": {"notes": ["The remaining notes are on the crystal's structure and ground state.", "DFT often gives a metal weak moments that the real one lacks, so this one's may not be real."]}, "run_times": {"this_property": ["Our DFT code, r²SCAN single point with Bader charges (6 atoms, 1,008 k-points, spin-polarised): 1.8 min on 4 vCPUs (AMD EPYC)."]}}